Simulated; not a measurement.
{"formula": "KNaY2F8", "space_group": "Pmmm", "property": "band gap", "method": {"name": "HSE06, without phonons or spin–orbit coupling, but for the values that name the coupling", "program": "dft"}, "notes": ["Coordinates of k are in the reciprocal axes of the conventional cell."], "values": {"band_gap_eV": 8.95, "gap_type": "indirect", "valence_top_at": "zone-boundary point k = (0.5, 0, 0)", "conduction_bottom_at": "Γ", "least_direct_gap_eV": 9.35, "least_direct_gap_at": "Γ", "band_gap_with_spin_orbit_eV": 8.95}, "structure": {"cell": {"a": 3.829, "b": 5.823, "c": 7.636}, "sites": [["K", "1a", 0, 0, 0], ["Na", "1c", 0, 0, 0.5], ["Y", "2t", 0.5, 0.5, 0.2544], ["F", "2o", 0.5, 0.2904, 0], ["F", "2p", 0.5, 0.2759, 0.5], ["F", "4u", 0, 0.2833, 0.2605]], "relaxed_in": "r²SCAN", "starting_structure": "a calculated one from the Alexandria database"}, "ground_state": {"method": "r²SCAN", "program": "dft", "energy_above_hull_meV_per_atom": 37, "band_gap_eV": 7.52, "magnetic_order": "none"}, "notes_on_the_results": {"notes": ["Spin–orbit coupling doesn't change the gap in r²SCAN on this structure, and so is taken not to change HSE06's."], "on_the_method": {"known_error": "In our tests on 19 halides to which it gave over 6 eV, HSE06 was 2 eV narrower than the measured gap on average."}}, "run_times": {"this_property": ["HSE06 single point (12 atoms, 32 k-points): 12 s on 16 vCPUs (Intel Xeon).", "r²SCAN+SOC single point with band energies (12 atoms, 48 k-points, with a search for the band edges over many further k-points): 10 s on 16 vCPUs (Intel Xeon).", "Together these used 5.9 vCPU-minutes.", "Of these, the runs added for a study of the band edges with spin–orbit coupling (methods run: r²SCAN+SOC) used 2.7 vCPU-minutes.", "A calculation may also rest on runs that weren't added for it."]}}